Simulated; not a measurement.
{"formula": "Ba2GaAsTe5", "space_group": "Pnma", "property": "band gap under pressure", "method": {"name": "r²SCAN+rVV10, from cells of slightly less and more volume with the shape and atoms relaxed, at 0 K", "program": "dft", "known_error": "In our tests of r²SCAN on nine mostly stiff crystals without moments, the gap's dE/d ln V was on average 1.0 eV from the measured one and its dE/dP 7 meV per GPa, though a soft crystal's error per GPa can be many times that."}, "notes": ["The slopes leave out spin–orbit coupling, which can change them.", "The remaining notes are on the crystal's structure and ground state.", "The gap in r²SCAN+rVV10 is typically 20 to 30% too narrow, by our tests.", "With spin–orbit coupling a gap in r²SCAN+rVV10 is usually too narrow, so it needn't be nearer the real one than the gap without."], "caution": "The crystal's structure or ground state is in some doubt; see the notes after the results.", "structure": {"cell": {"a": 13.58, "b": 9.47, "c": 9.775}, "sites": [["Ba", "8d", 0.1745, 0.0069, 0.1296], ["Ga", "4c", 0.4017, 0.25, 0.3394], ["As", "4c", 0.4629, 0.25, 0.992], ["Te", "4c", 0.0121, 0.25, 0.9453], ["Te", "4c", 0.2161, 0.25, 0.4017], ["Te", "4c", 0.2834, 0.25, 0.8928], ["Te", "8d", 0.0563, 0.5377, 0.6721]], "relaxed_in": "r²SCAN+rVV10", "starting_structure": "a guess, made by putting other elements into another crystal's structure, and relaxing or resizing it with learned potentials"}, "values": {"gap_slope_with_pressure_meV_per_GPa": -54.2, "gap_slope_with_log_volume_eV": 1.41, "least_direct_gap_slope_with_log_volume_eV": 1.48, "hydrostatic_bulk_modulus_GPa": 26.0}, "ground_state": {"method": "r²SCAN+rVV10", "program": "dft", "energy_above_hull_meV_per_atom": 0, "band_gap_eV": 1.24, "band_gap_with_spin_orbit_eV": 1.09, "magnetic_order": "none"}, "notes_on_the_results": {"notes": ["With 2% less and more volume (steps of 0.02 in ln V), and the shape and atoms relaxed, the pressure changes by +0.55 and −0.49 GPa, which is a bulk modulus of 26.0 GPa. Each 1% of volume changes a by 0.35%, b by 0.30% and c by 0.35%.", "The r²SCAN+rVV10 gap changes by −28 meV when squeezed and by +28 meV when stretched, so dE/d ln V is 1.41 eV and dE/dP is −54.2 meV per GPa.", "The least direct gap changes by −30 meV when squeezed and by +29 meV when stretched, so its dE/d ln V is 1.48 eV and its dE/dP is −57.0 meV per GPa.", "The remaining notes are on the crystal's structure and ground state.", "The ground state's band edges weren't searched for again with spin–orbit coupling, so its gap with that may be too wide."]}, "run_times": {"this_property": ["r²SCAN+rVV10 relaxation in a fixed cell, 6 runs (36 atoms, 36 k-points): from 31 s (3 steps) to 2.4 min (5 steps) on 16 vCPUs, summing to 8.9 min.", "r²SCAN+rVV10 single point with band energies, 3 runs (36 atoms, 8 k-points, bands at 68 k-points): 2.0 to 2.5 min each on 16 vCPUs (Intel Xeon), summing to 6.9 min.", "Together these used 4.2 vCPU-hours."]}}